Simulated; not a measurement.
{"formula": "BaAuF6", "space_group": "P-1", "property": "effective masses", "method": {"name": "r²SCAN without spin–orbit coupling or phonons, as the bare bands' conductivity masses, averaged over each edge's carriers at 300 K", "program": "The DFT code and BoltzTraP2 26.3.1"}, "notes": ["A carrier's mass is the harmonic mean over directions.", "The distance to the next band is the least at one k-point, among the states within 0.1 eV of the edge.", "Spin–orbit coupling on its heavy atoms can change the masses markedly.", "The moments are held in their order, which a real crystal may have lost at 300 K. Another order, even of nearly the same energy, can halve or double a heavy mass.", "Values are capped at 50 mₑ. A heavier mass is only rough, and the interpolation's noise can make it far too light.", "The remaining notes are on the crystal's structure and ground state.", "r²SCAN can choose the wrong magnetic order, or give one to a crystal that really has none."], "caution": "Some of these results are doubtful; see the notes after them.", "structure": {"cell": {"a": 4.681, "b": 5.037, "c": 5.121, "alpha": 95.88, "beta": 98.38, "gamma": 98.03}, "sites": [["Ba", "1a", 0, 0, 0], ["Au", "1h", 0.5, 0.5, 0.5], ["F", "2i", 0.1543, 0.56, 0.2688], ["F", "2i", 0.269, 0.1654, 0.5564], ["F", "2i", 0.4367, 0.7462, 0.851]], "relaxed_in": "r²SCAN", "starting_structure": "a calculated one from the Alexandria database"}, "values": {"electron_mass_mₑ": 26, "electron_masses_by_direction_mₑ": {"at 7° from [110]": 15, "at 13° from [1−11]": 40, "at 8° from [1−1−1]": 46}, "electron_density_of_states_mass_mₑ": 20, "effective_density_of_conduction_states_at_300_K_per_cm3": 2.2e+21, "distance_to_the_next_conduction_band_of_its_spin_eV": 0.02, "hole_mass_mₑ": 33, "hole_masses_by_direction_mₑ": {"at 10° from [011]": 19, "at 24° from a": 31, "at 13° from [1−11]": "over 50"}, "hole_density_of_states_mass_mₑ": 23, "effective_density_of_valence_states_at_300_K_per_cm3": 2.7e+21, "distance_to_the_next_valence_band_of_its_spin_eV": 1.21}, "ground_state": {"method": "r²SCAN", "program": "dft", "energy_above_hull_meV_per_atom": 22, "magnetic_order": "antiferromagnetic"}, "notes_on_the_results": {"notes": ["Holes: 18.7 mₑ at 10° from [011], 30.9 at 24° from a and 220 at 13° from [1−11], with a harmonic mean of 33.2. Their density-of-states mass, with all bands and valleys, is 22.8 mₑ. At the edge's own wavevector, the next band of its spin lies 1.36 eV lower. Among the states within 0.1 eV of the edge, that vertical distance falls to about 1.21 eV.", "The gap of these bands, 1.24 eV, is well under HSE06's, 2.60, so their edges may be other states than the real ones, or have other shapes.", "The magnetic cell is twice as large as the crystal's primitive cell. That folds the bands, so the next band can be the same one, brought from another wavevector.", "The remaining notes are on the crystal's structure and ground state.", "The crystal's relaxation began in space group R-3 with 8 atoms in the primitive cell, and didn't keep that symmetry.", "Without a U, the gap in r²SCAN of a compound with moments on an open d shell can be several times too narrow."], "on_the_method": {"known_error": "We have no test on magnets or on bands as narrow as its electrons' and holes', whose masses depend strongly on the functional, and whose real carriers often hop as small polarons."}}, "run_times": {"this_property": ["r²SCAN single point with band energies, 5 runs (16 atoms, 168 k-points, spin-polarised): from 13 s (bands at 2 k-points) to 52 s (bands at 320 k-points) on 16 vCPUs, summing to 2.5 min.", "BoltzTraP2, band interpolation and Boltzmann transport (16 atoms, 8 bands, 383 irreducible k-points): 5 s on 4 vCPUs (Intel Xeon).", "Together these used 40 vCPU-minutes."]}}